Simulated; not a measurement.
{"formula": "La2YGa2", "space_group": "P4/mbm", "property": "electric field gradients and quadrupole couplings", "method": {"name": "r²SCAN", "program": "dft", "known_error": "In our tests on 74 crystals, 83 quadrupole couplings of various elements lay typically 10% from the measured ones, and within 25% four times in five, though small ones can be far off."}, "notes": ["The gradients are for atoms at rest. Vzz is the tensor's principal value of largest size. A coupling is the size of eQVzz/h, for the isotope's tabulated quadrupole moment Q (Stone, IAEA, INDC(NDS)-0833, 2021)."], "caution": "Some of these results are doubtful; see the notes after them.", "values": {"sites": {"La": {"Vzz_1e21_V_per_m2": 11.4, "asymmetry": 0.3, "isotope": "139La", "quadrupole_coupling_size_MHz": 57.0, "highest_NQR_line_MHz": 12.1}, "Y": {"Vzz_1e21_V_per_m2": 6.8, "asymmetry": 0.0}, "Ga": {"Vzz_1e21_V_per_m2": -2.09, "asymmetry": 0.53, "Vzz_axis": "at right angles to c", "isotope": "69Ga", "quadrupole_coupling_size_MHz": 8.65, "highest_NQR_line_MHz": 4.52}}}, "structure": {"cell": {"a": 7.858, "c": 4.65}, "sites": [["La", "4g", 0.1719, 0.6719, 0], ["Y", "2b", 0, 0, 0.5], ["Ga", "4h", 0.3813, 0.8813, 0.5]], "relaxed_in": "r²SCAN", "starting_structure": "a calculated one from the Alexandria database"}, "ground_state": {"method": "r²SCAN", "program": "dft", "energy_above_hull_meV_per_atom": 32, "magnetic_order": "none"}, "notes_on_the_results": {"notes": ["By Löwdin's projections, Ga's p orbital along the axis of Vzz holds 0.90 electrons, and the two across it 0.80 each on average. These counts move charge from anions to cations, so they compare only between sites with like neighbours, and to about 0.03 electron. In our tests an imbalance of under 0.2 electron followed the gradient poorly.", "At La and Y, a coarser mesh of k-points may change the gradient by up to a quarter, or by 0.04 × 10²¹ V/m² where it is small."]}, "run_times": {"this_property": ["r²SCAN single point with electric field gradients, 2 runs (10 atoms): 12 s (648 k-points) and 19 s (1,408 k-points) on 16 vCPUs (AMD EPYC).", "r²SCAN single point (10 atoms, 300 k-points): 23 s on 4 vCPUs (AMD EPYC).", "Together these used 9.8 vCPU-minutes."]}}